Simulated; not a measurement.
{"defect": "a vacancy of In", "place": "1.0 Å into the InAs from interface 2, the lower cation-terminated (001) face of InAs under HfO₂", "stack": "HfO₂ on In-terminated InAs(001)", "series": ["the In vacancy in a stack of HfO₂ on In-terminated InAs(001), by its depth at interface 2, the lower cation-terminated (001) face of InAs under HfO₂"], "model": "The clean cell has 227 atoms and is 12.2 × 12.2 Å in the plane. It repeats 16 Å of InAs and 12 Å of amorphous HfO₂, with no vacuum. The cell is a periodic stack of 16 Å of InAs(001), at its own r²SCAN lattice in the plane, and 12 Å of amorphous HfO₂, of about 9.9 g/cm³. The channel's two faces have 35 In–O and 2 In–H bonds. The film has just enough oxygen to close every shell. The learned potentials NEP89 and PET-MAD melted the film and cooled it over about 160 ps, with restraints that kept the faces' chosen bonds, the layers and a small dipole, and kept it from crystallising. It was chosen from several such quenches for a clean gap and a weak field in the channel, in r²SCAN. r²SCAN made and undid 24 defects in it, to let it settle, and relaxed its atoms and its period. A real interface has many local structures, and this is only one model.", "method": "Plane-wave PAW DFT in our DFT code, with waves that fade out about a cutoff of 510 eV and end at 561, the one k-point (¼, ¼, ¼) and 0.01 eV of Gaussian smearing. The meta-GGA r²SCAN and the screened hybrid HSE06 each relaxed all the atoms, at a fixed lattice. The learned potential PET-MAD, which knows no charge, relaxed 74 starts near this site and proposed 34 forms. Rough neutral single points, and then the relaxed states' orbitals, suggested which charges could be stable with the Fermi level between about -1.6 and 2.5 eV on HSE06's scale below. No charge past ±4 was tried, nor past ±2 in a cell that differs from the clean one only by an O atom or an added H. r²SCAN relaxed the likeliest forms, and some that were built by rule, with the charge +4, +3, +2, +1, 0, −1, −2 or −3. In each charge that it held, it also relaxed any new form among the lowest two that another learned potential found from those forms and 32 or more distortions. That search had two rounds, whose starts and forms are counted together, repeats included. The second had more and other distortions, and handed up to twice as many forms to r²SCAN. HSE06 relaxed the lowest of them and further starts, with the charge +3, +2, +1, 0, −1, −2 or −3. Each charge's lowest state was then solved again, in every functional, with a free spin and a search for lower electronic states. A charge counts only if it stays at the defect. Its periodic images are removed by this study's own solution of Komsa and Pasquarello's model, with a Gaussian charge and a fitted dipole between layers of calculated permittivity, lined up at the far atoms. As a check, HSE06 relaxed each state again in a cell of twice the area, without that search. A layer's band edges are calculated apart, in the same functional on a k-mesh, and lined up by the potential at its inner atoms. They are the bulk material's, and lack a thin layer's confinement, though a monolayer's are those of the lone sheet. A crystal's have r²SCAN's shift from spin–orbit coupling, which nothing else has, and a glass's lie in the tails of its bands. No energy has vibrations or temperature.", "known_errors": "Against 10 measured levels of dangling bonds at Si and SiC under SiO₂, HSE06 was 0.58 eV off on average (28% of the gap). That failed our check, as it did no better between like cases than predicting no change. On Si its +1/0 levels were on average 0.31 eV too low (28%), and its 0/−1 levels 0.13 eV too high (12%). On SiC those of a C adatom over a second-layer C, which may not be the measured centre, were 2.01 eV too high (62%). Against 46 measured levels of main-group defects in bulk crystals, placed in the middle of such stacks' channels, HSE06 gave a value for 43, and was 0.13 eV off on average (7% of the gap). That missed our marks, but beat predicting no change between like cases. Against 24 measured levels of transition metals placed likewise, HSE06 was 0.18 eV off on average (13% of the gap). That passed our check. Against 9 measured levels in insulators, which are less surely assigned, HSE06 gave a value for 7, and was 0.54 eV off on average (8% of the insulator's calculated gap), mostly too low. That missed our marks, but beat predicting no change between like cases. Against 36 measured valence offsets at insulators, HSE06 was 0.73 eV off on average (36% of their size), mostly too low. That missed our marks, but beat predicting no change between like cases. HSE06's isotropic hyperfine couplings were a median of 22% from 9 measured ones. That missed our marks, but beat predicting no change between like cases. A 4×4 k-mesh moved r²SCAN's formation energies of seven defects by up to 0.03 eV (about 1%) in a stack on Si that is 12 Å wide, and a Si vacancy's by 0.18 eV (about 5%) in one of 11 Å. The search for forms had one round unless the method says two, and it can miss a lower one, above all in a glass. After one round, a harder search put some charge over 0.1 eV lower in r²SCAN in 18 of 70 random defects, by 0.55 eV on average (19% of those formation energies) and up to 1.3. After two, a third round did so in 8 of 50 others, by 0.47 eV on average (23% of those formation energies) and up to 1.0. A state with fewer than two unpaired electrons had our DFT code's light search for lower electronic states, and its standard one lowered none of 180 such states. In 139 defects, VASP's r²SCAN levels on the same structures differed by 0.02 eV on average (0.8% of the first layer's HSE06 gap).", "notes": ["In HSE06's charge +3, +2, +1, 0 and −1 a neighbouring As has moved into the vacant site and left its own, which makes another defect. So a level between such a charge and another joins two different defects.", "In HSE06 these atoms have left their sites in the clean stack, by up to 1.7 Å: in charge −2 and −3, O106. The energies and levels of such a charge include that rearrangement.", "In charge −1 the atoms ended in different forms in HSE06 and r²SCAN, so part of their difference is one of structure.", "At a level outside the gap of InAs, one of the two charges would in time give its carrier to those bands. It stays at the defect here, since this thin cell's gap is wider or its own atoms hold it."], "conventions": "Edges, levels and orbitals count from each functional's own valence edge of InAs, where that layer comes nearest to the defect. A formation energy has the Fermi level there, and exchanges atoms with tetragonal In. A solid element has its r²SCAN structure, a dense k-mesh, and no spin unless it's Cr, Mn, Fe, Co or Ni. A hybrid's energy for a metal is a doubtful zero, as the program often warned there of an unstable state, and its search lowered Co and Ni by 0.1 to 0.3 eV an atom. Atoms keep their numbers in the clean stack. The near atoms' places count from the defect's centre, with z across the layers. Each is at its periodic image nearest that, so a bond may cross the cell's edge. An IAO charge is an atom's charge in our DFT code's intrinsic atomic orbitals. A distortion includes any shift of whole layers against each other, which so small a cell can exaggerate.", "the_site_in_the_clean_stack_in_HSE06": {"atoms": [{"atom": "In2", "bonds_angstrom": ["O 2.099", "O 2.182", "As 2.601", "As 2.603"], "bond_angles_degrees": [78.7, 102.8, 104.3, 121.4, 123.0, 124.0], "iao_charge": 0.75}], "distances_between_its_neighbours_angstrom": [3.05, 3.69, 3.73, 3.73, 4.23, 4.57]}, "band_edges_eV": {"HSE06": {"InAs": {"valence": 0.0, "conduction": 0.25}, "amorphous HfO₂": {"valence": -2.15, "conduction": 3.4}}, "HISS": {"InAs": {"valence": 0.0, "conduction": 0.55}, "amorphous HfO₂": {"valence": -2.63, "conduction": 3.73}}, "TASK": {"InAs": {"valence": 0.0, "conduction": 0.57}, "amorphous HfO₂": {"valence": -1.71, "conduction": 3.6}}, "r²SCAN": {"InAs": {"valence": 0.0, "conduction": -0.02}, "amorphous HfO₂": {"valence": -1.64, "conduction": 2.8}}}, "lowest held charges as the Fermi level rises through the gap of InAs": {"HSE06": ["+3"], "HISS": ["+3", "+1"], "TASK": ["+3", "+1"], "r²SCAN": ["+3"]}, "charge_transition_levels": [{"charges": "+3/+2", "eV": {"HSE06": 0.55, "HISS": 0.72, "TASK": 0.28, "r²SCAN": 0.27}, "against InAs": {"over the conduction edge": ["HSE06", "HISS", "r²SCAN"], "in the gap": ["TASK"]}, "in_HSE06": {"both_charges_can_be_the_lowest": false, "mass_weighted_distortion_angstrom_root_u": 8.9, "from the edges of InAs, eV": {"over_valence": 0.55, "under_conduction": -0.3}, "from the edges of amorphous HfO₂, eV": {"over_valence": 2.69, "under_conduction": 2.86}, "at the fixed atoms of charge +2": {"vertical_level_eV": -0.06, "relaxation_energy_eV": 0.6}, "eV in a cell of twice the area": 0.58}}, {"charges": "+3/+1", "eV": {"HSE06": 0.28, "HISS": 0.5, "TASK": 0.06, "r²SCAN": 0.03}, "against InAs": {"over the conduction edge": ["HSE06", "r²SCAN"], "in the gap": ["HISS", "TASK"]}, "in_HSE06": {"both_charges_can_be_the_lowest": true, "mass_weighted_distortion_angstrom_root_u": 18.6, "note": "The two charges differ in their bonds, so the distortion and any relaxation energy include that rebonding, which may have a barrier.", "from the edges of InAs, eV": {"over_valence": 0.28, "under_conduction": -0.04}, "from the edges of amorphous HfO₂, eV": {"over_valence": 2.43, "under_conduction": 3.12}, "eV in a cell of twice the area": 0.32}}, {"charges": "+2/+1", "eV": {"HSE06": 0.02, "HISS": 0.27, "TASK": -0.17, "r²SCAN": -0.21}, "against InAs": {"in the gap": ["HSE06", "HISS"], "under the valence edge": ["TASK", "r²SCAN"]}, "in_HSE06": {"both_charges_can_be_the_lowest": false, "mass_weighted_distortion_angstrom_root_u": 12.7, "note": "The two charges differ in their bonds, so the distortion and any relaxation energy include that rebonding, which may have a barrier.", "from the edges of InAs, eV": {"over_valence": 0.02, "under_conduction": 0.23}, "from the edges of amorphous HfO₂, eV": {"over_valence": 2.17, "under_conduction": 3.39}, "eV in a cell of twice the area": 0.06}}, {"charges": "+1/0", "eV": {"HSE06": 0.98, "HISS": 1.16, "TASK": 0.71, "r²SCAN": 0.7}, "against InAs": {"over the conduction edge": ["HSE06", "HISS", "TASK", "r²SCAN"]}, "in_HSE06": {"both_charges_can_be_the_lowest": false, "mass_weighted_distortion_angstrom_root_u": 18.2, "note": "The two charges differ in their bonds, so the distortion and any relaxation energy include that rebonding, which may have a barrier.", "from the edges of InAs, eV": {"over_valence": 0.98, "under_conduction": -0.73}, "from the edges of amorphous HfO₂, eV": {"over_valence": 3.13, "under_conduction": 2.43}, "at the fixed atoms of charge 0": {"vertical_level_eV": 0.35, "relaxation_energy_eV": 0.63}, "eV in a cell of twice the area": 0.98}}, {"charges": "+1/−1", "eV": {"HSE06": 0.83, "HISS": 1.03, "TASK": 0.67, "r²SCAN": 0.55}, "against InAs": {"over the conduction edge": ["HSE06", "HISS", "TASK", "r²SCAN"]}, "in_HSE06": {"both_charges_can_be_the_lowest": true, "mass_weighted_distortion_angstrom_root_u": 18.2, "note": "The two charges differ in their bonds, so the distortion and any relaxation energy include that rebonding, which may have a barrier.", "from the edges of InAs, eV": {"over_valence": 0.83, "under_conduction": -0.59}, "from the edges of amorphous HfO₂, eV": {"over_valence": 2.98, "under_conduction": 2.57}, "eV in a cell of twice the area": 0.82}}, {"charges": "0/−1", "eV": {"HSE06": 0.69, "HISS": 0.9, "TASK": 0.64, "r²SCAN": 0.4}, "against InAs": {"over the conduction edge": ["HSE06", "HISS", "TASK", "r²SCAN"]}, "in_HSE06": {"both_charges_can_be_the_lowest": false, "note": "The two charges differ in their bonds, so the distortion and any relaxation energy include that rebonding, which may have a barrier.", "from the edges of InAs, eV": {"over_valence": 0.69, "under_conduction": -0.44}, "from the edges of amorphous HfO₂, eV": {"over_valence": 2.84, "under_conduction": 2.72}, "at the fixed atoms of charge −1": {"vertical_level_eV": 0.39, "relaxation_energy_eV": 0.3}, "eV in a cell of twice the area": 0.66}}, {"charges": "−1/−2", "eV": {"HSE06": 1.78, "HISS": 1.7, "TASK": 1.26, "r²SCAN": 1.46}, "against InAs": {"over the conduction edge": ["HSE06", "HISS", "TASK", "r²SCAN"]}, "in_HSE06": {"both_charges_can_be_the_lowest": false, "mass_weighted_distortion_angstrom_root_u": 30.1, "note": "The two charges differ in their bonds, so the distortion and any relaxation energy include that rebonding, which may have a barrier.", "from the edges of InAs, eV": {"over_valence": 1.78, "under_conduction": -1.54}, "from the edges of amorphous HfO₂, eV": {"over_valence": 3.93, "under_conduction": 1.62}, "eV in a cell of twice the area": 1.61}}, {"charges": "−1/−3", "eV": {"HSE06": 1.17, "HISS": 1.26, "TASK": 0.9, "r²SCAN": 0.9}, "against InAs": {"over the conduction edge": ["HSE06", "HISS", "TASK", "r²SCAN"]}, "in_HSE06": {"both_charges_can_be_the_lowest": true, "mass_weighted_distortion_angstrom_root_u": 31.6, "note": "The two charges differ in their bonds, so the distortion and any relaxation energy include that rebonding, which may have a barrier.", "from the edges of InAs, eV": {"over_valence": 1.17, "under_conduction": -0.92}, "from the edges of amorphous HfO₂, eV": {"over_valence": 3.32, "under_conduction": 2.23}, "eV in a cell of twice the area": 1.17}}, {"charges": "−2/−3", "eV": {"HSE06": 0.56, "HISS": 0.82, "TASK": 0.55, "r²SCAN": 0.34}, "against InAs": {"over the conduction edge": ["HSE06", "HISS", "r²SCAN"], "in the gap": ["TASK"]}, "in_HSE06": {"both_charges_can_be_the_lowest": false, "mass_weighted_distortion_angstrom_root_u": 7.7, "note": "The two charges differ in their bonds, so the distortion and any relaxation energy include that rebonding, which may have a barrier.", "from the edges of InAs, eV": {"over_valence": 0.56, "under_conduction": -0.31}, "from the edges of amorphous HfO₂, eV": {"over_valence": 2.71, "under_conduction": 2.85}, "at the fixed atoms of charge −2": {"vertical_level_eV": 1.09, "relaxation_energy_eV": 0.53}, "at the fixed atoms of charge −3": {"vertical_level_eV": 0.15, "relaxation_energy_eV": 0.41}, "eV in a cell of twice the area": 0.73}}], "U = E(q+1) + E(q−1) − 2E(q), in eV, by q": {"+2": {"HSE06": -0.53, "HISS": -0.45, "TASK": -0.45, "r²SCAN": -0.48}, "+1": {"HSE06": 0.96, "HISS": 0.89, "TASK": 0.87, "r²SCAN": 0.91}, "0": {"HSE06": -0.29, "HISS": -0.26, "TASK": -0.07, "r²SCAN": -0.3}, "−1": {"HSE06": 1.09, "HISS": 0.8, "TASK": 0.62}, "−2": {"HSE06": -1.22, "HISS": -0.88, "TASK": -0.71, "r²SCAN": -1.11}}, "charge_states": [{"charge": "+3", "formation_energy_eV": {"HSE06": 0.47, "HISS": 0.37, "r²SCAN": 1.49}, "in_HSE06": {"net_spin_moment_mu_B": 0, "atoms": [{"atom": "O106", "bonds_angstrom": {"As10": 1.764, "Hf188": 2.124}, "bond_angles_degrees": [126.9], "iao_charge": -0.82, "iao_charge_in_the_clean_stack": -0.81}, {"atom": "O103", "bonds_angstrom": {"As10": 1.779, "Hf216": 2.004}, "bond_angles_degrees": [126.8], "iao_charge": -0.81, "iao_charge_in_the_clean_stack": -0.82}, {"atom": "As10", "bonds_angstrom": {"O106": 1.764, "O103": 1.779, "As11": 2.454}, "bond_angles_degrees": [82.3, 103.1, 105.0], "iao_charge": 0.96, "iao_charge_in_the_clean_stack": -0.25}, {"atom": "As11", "bonds_angstrom": {"As10": 2.454, "In20": 2.579, "In17": 2.633, "In3": 2.664}, "bond_angles_degrees": [98.5, 99.1, 106.4, 110.7, 114.9, 122.9], "iao_charge": -0.2, "iao_charge_in_the_clean_stack": -0.28}, {"atom": "In1", "bonds_angstrom": {"O193": 2.125, "O105": 2.161, "As14": 2.56, "As9": 2.722}, "bond_angles_degrees": [80.5, 105.1, 109.2, 111.3, 114.7, 133.5], "iao_charge": 0.75, "iao_charge_in_the_clean_stack": 0.76}, {"atom": "In5", "bonds_angstrom": {"O104": 2.007, "O109": 2.083, "O218": 2.236, "As13": 2.683}, "bond_angles_degrees": [79.2, 90.4, 90.8, 121.8, 135.2, 145.4], "iao_charge": 1.02, "iao_charge_in_the_clean_stack": 0.83}, {"atom": "In7", "bonds_angstrom": {"O111": 2.084, "O102": 2.106, "As15": 2.658, "As12": 2.691}, "bond_angles_degrees": [88.1, 91.3, 96.0, 110.0, 126.6, 133.4], "iao_charge": 0.86, "iao_charge_in_the_clean_stack": 0.88}, {"atom": "In18", "bonds_angstrom": {"As9": 2.588, "As25": 2.594, "As26": 2.603}, "bond_angles_degrees": [114.3, 117.8, 120.3], "iao_charge": 0.42, "iao_charge_in_the_clean_stack": 0.28}], "distances_across_the_defect_angstrom": {"O106–As10": 1.76, "O103–As10": 1.78, "As10–As11": 2.45, "O106–O103": 2.81, "O103–As11": 2.83, "O106–As11": 3.33}, "new_bonds_angstrom": {"In5–O218": 2.24, "As10–As11": 2.45, "As10–O103": 1.78, "As10–O106": 1.76}, "broken_bonds_angstrom": {"In1–O103": 3.11, "In5–As10": 5.04, "In7–O106": 2.83, "As10–In18": 4.43, "As10–In21": 4.4}, "largest_move_of_a_host_atom_angstrom": {"within 5 Å": 2.71, "beyond": 0.5}, "included_correction_for_periodic_images_eV": 0.39, "near_atoms_angstrom": {"As10": [-0.11, -0.09, 0.1], "O106": [0.8, -1.09, -1.03], "O103": [-1.63, 0.3, -0.74], "As11": [-1.54, -1.72, 1.25], "O173": [0.1, 0.92, -2.7], "O104": [1.07, 3.01, -0.82], "Hf216": [-1.93, 0.35, -2.72], "Hf188": [1.57, -0.5, -2.92], "O184": [3.01, 0.61, -2.26], "O145": [-2.14, -1.74, -2.73], "O105": [-2.06, 2.49, -2.24], "Hf222": [0.16, 3.02, -2.57], "In3": [-2.71, -2.8, -0.89], "In17": [-3.05, -0.04, 2.61], "In20": [-0.01, -3.05, 2.83], "In7": [2.98, -2.87, -0.72], "In21": [3.31, -0.21, 2.87], "In1": [-3.26, 2.93, -0.5], "O111": [2.57, -2.37, -2.7], "In18": [-0.39, 3.44, 2.75], "As25": [-1.57, 1.56, 4.1], "As12": [1.64, -4.24, 1.17], "As15": [4.51, -1.49, 0.97], "In5": [2.91, 3.76, -1.15], "As14": [-4.65, 1.48, 1.09], "As9": [-1.77, 4.69, 0.96], "O218": [1.93, 4.16, -3.12], "O109": [4.62, 3.09, -2.12], "O193": [-4.48, 3.82, -1.99], "O102": [4.7, -3.93, -1.29], "As26": [1.48, 4.68, 4.07], "As13": [4.38, 4.79, 0.84]}}, "change of HSE06's formation energy in a cell of twice the area, eV": -0.01, "higher_forms_without_the_electronic_search": {"HSE06": [{"eV_higher": 0.19, "net_spin_moment_mu_B": 0, "new_bonds_angstrom": {"In3–O134": 2.2, "As10–As11": 2.6, "As11–O103": 1.74, "As11–O106": 1.75}, "broken_bonds_angstrom": {"In1–O103": 3.7, "In3–As11": 4.41, "As11–In17": 4.48, "As11–In20": 3.52}}], "r²SCAN": [{"eV_higher": 0.14, "net_spin_moment_mu_B": 0, "new_bonds_angstrom": {"In3–O134": 2.21, "As10–As11": 2.61, "As11–O103": 1.74, "As11–O106": 1.76}, "broken_bonds_angstrom": {"In1–O103": 3.7, "In3–As11": 4.38, "As11–In17": 4.46, "As11–In20": 3.46}}, {"eV_higher": 0.37, "net_spin_moment_mu_B": 0, "new_bonds_angstrom": {"In3–O134": 2.37, "In5–O218": 2.22, "As10–As11": 2.42, "As10–In20": 2.77, "As10–O106": 1.8, "As11–O103": 1.81}, "broken_bonds_angstrom": {"In5–As10": 5.35, "As10–In18": 4.65, "As10–In21": 3.57, "As11–In20": 3.44}}, {"eV_higher": 0.64, "net_spin_moment_mu_B": 0, "new_bonds_angstrom": {"In3–O134": 2.4, "In5–O218": 2.26, "As10–O103": 1.86, "As10–O106": 1.74, "As10–O173": 1.89, "As11–O103": 1.94, "In18–In21": 3.1}, "broken_bonds_angstrom": {"In1–O103": 3.78, "In5–As10": 4.41, "As10–In18": 3.93, "As10–In21": 3.74}}, {"eV_higher": 1.09, "net_spin_moment_mu_B": 0, "new_bonds_angstrom": {"In3–O134": 2.22, "In5–O218": 2.14, "As10–As11": 2.4, "As10–O104": 1.91, "As11–In21": 2.82, "As11–O106": 1.8}, "broken_bonds_angstrom": {"In3–As11": 5.31, "As11–In17": 4.81, "As11–In20": 3.84}}]}}, {"charge": "+2", "formation_energy_eV": {"HSE06": 1.02, "HISS": 1.09, "r²SCAN": 1.76}, "in_HSE06": {"net_spin_moment_mu_B": 1, "atoms": [{"atom": "O106", "bonds_angstrom": {"As10": 1.764, "Hf188": 2.104}, "bond_angles_degrees": [128.1], "iao_charge": -0.82, "iao_charge_in_the_clean_stack": -0.81}, {"atom": "O103", "bonds_angstrom": {"As10": 1.784, "Hf216": 1.995}, "bond_angles_degrees": [126.5], "iao_charge": -0.8, "iao_charge_in_the_clean_stack": -0.82}, {"atom": "As10", "bonds_angstrom": {"O106": 1.764, "O103": 1.784, "As11": 2.45}, "bond_angles_degrees": [82.9, 103.4, 104.5], "iao_charge": 0.97, "iao_charge_in_the_clean_stack": -0.25}, {"atom": "As11", "bonds_angstrom": {"As10": 2.45, "In20": 2.591, "In17": 2.638, "In3": 2.662}, "bond_angles_degrees": [98.3, 98.5, 106.0, 110.8, 114.2, 124.2], "iao_charge": -0.2, "iao_charge_in_the_clean_stack": -0.28}, {"atom": "In21", "bonds_angstrom": {"As29": 2.663, "As28": 2.682, "As15": 2.701}, "bond_angles_degrees": [103.4, 104.7, 105.0], "iao_charge": 0.17, "iao_charge_in_the_clean_stack": 0.24}, {"atom": "In1", "bonds_angstrom": {"O193": 2.137, "O105": 2.175, "As14": 2.56, "As9": 2.724}, "bond_angles_degrees": [79.7, 104.8, 110.2, 110.5, 115.7, 133.1], "iao_charge": 0.73, "iao_charge_in_the_clean_stack": 0.76}, {"atom": "In5", "bonds_angstrom": {"O104": 2.007, "O109": 2.09, "O218": 2.259, "As13": 2.674}, "bond_angles_degrees": [78.5, 89.5, 91.3, 122.8, 134.3, 145.5], "iao_charge": 1.0, "iao_charge_in_the_clean_stack": 0.83}, {"atom": "In7", "bonds_angstrom": {"O102": 2.101, "O111": 2.106, "As15": 2.634, "As12": 2.717}, "bond_angles_degrees": [91.1, 93.7, 96.1, 109.7, 129.1, 129.3], "iao_charge": 0.83, "iao_charge_in_the_clean_stack": 0.88}], "distances_across_the_defect_angstrom": {"O106–As10": 1.76, "O103–As10": 1.78, "As10–As11": 2.45, "O106–O103": 2.8, "O103–As11": 2.85, "O106–As11": 3.33}, "new_bonds_angstrom": {"In5–O218": 2.26, "As10–As11": 2.45, "As10–O103": 1.78, "As10–O106": 1.76}, "broken_bonds_angstrom": {"In1–O103": 3.09, "In5–As10": 5.06, "In7–O106": 2.9, "As10–In18": 4.33, "As10–In21": 3.83}, "largest_move_of_a_host_atom_angstrom": {"within 5 Å": 2.72, "beyond": 0.51}, "hirshfeld_spins": {"In21": 0.41, "As29": 0.08, "As28": 0.07}, "hyperfine_couplings_MHz": [{"atom": "In21", "isotope": "In-115", "isotropic": 3531.1, "principal_values": [3426.7, 3431.1, 3735.5]}, {"atom": "As10", "isotope": "As-75", "isotropic": 317.1, "principal_values": [309.8, 314.4, 327.0]}, {"atom": "As29", "isotope": "As-75", "isotropic": 121.5, "principal_values": [93.3, 97.3, 173.9]}, {"atom": "As28", "isotope": "As-75", "isotropic": 120.9, "principal_values": [95.7, 99.2, 167.7]}], "localised_orbitals": [{"eV": -0.04, "spin": "up", "filling": 1.0, "share_on_the_near_atoms": 0.42, "largest_shares": {"In21": 0.33, "As29": 0.08, "As28": 0.07, "As15": 0.06}}], "included_correction_for_periodic_images_eV": 0.18, "near_atoms_angstrom": {"As10": [-0.14, -0.09, 0.11], "O106": [0.77, -1.08, -1.04], "O103": [-1.66, 0.29, -0.74], "As11": [-1.55, -1.72, 1.27], "O173": [0.09, 0.92, -2.71], "O104": [1.07, 3.01, -0.82], "Hf188": [1.56, -0.51, -2.91], "Hf216": [-1.93, 0.35, -2.72], "In21": [2.85, 0.25, 2.49], "O184": [3.01, 0.6, -2.26], "O145": [-2.16, -1.74, -2.73], "O105": [-2.06, 2.49, -2.24], "Hf222": [0.16, 3.02, -2.57], "In3": [-2.73, -2.8, -0.86], "In17": [-3.07, -0.03, 2.6], "In20": [0.02, -3.01, 2.87], "In7": [3.06, -2.81, -0.68], "In18": [-0.3, 3.36, 2.72], "In1": [-3.26, 2.93, -0.48], "O111": [2.57, -2.37, -2.68], "As12": [1.64, -4.21, 1.17], "As28": [1.57, -1.37, 4.19], "As15": [4.45, -1.39, 1.05], "In5": [2.91, 3.76, -1.12], "As14": [-4.68, 1.48, 1.08], "As9": [-1.74, 4.66, 0.98], "O218": [1.93, 4.16, -3.11], "O109": [4.62, 3.09, -2.11], "O193": [-4.48, 3.81, -1.99], "As29": [4.5, 1.62, 4.06], "O102": [4.73, -3.94, -1.29], "As13": [4.39, 4.78, 0.86]}}, "change of HSE06's formation energy in a cell of twice the area, eV": 0.02, "higher_forms_without_the_electronic_search": {"HSE06": [{"eV_higher": 0.17, "net_spin_moment_mu_B": 1, "new_bonds_angstrom": {"In3–O134": 2.21, "As10–As11": 2.59, "As11–O103": 1.74, "As11–O106": 1.75}, "broken_bonds_angstrom": {"In1–O103": 3.67, "In3–As11": 4.45, "As11–In17": 3.97, "As11–In20": 3.25}}], "r²SCAN": [{"eV_higher": 0.11, "net_spin_moment_mu_B": 1, "new_bonds_angstrom": {"In3–O134": 2.22, "As10–As11": 2.6, "As11–O103": 1.74, "As11–O106": 1.76}, "broken_bonds_angstrom": {"In1–O103": 3.67, "In3–As11": 4.42, "As11–In17": 3.95, "As11–In20": 3.21}}, {"eV_higher": 0.41, "net_spin_moment_mu_B": 1, "new_bonds_angstrom": {"In5–O218": 2.21, "In6–O103": 2.26, "As10–As11": 2.49, "As10–O106": 1.75}, "broken_bonds_angstrom": {"In5–As10": 4.79, "As10–In18": 4.46, "As10–In21": 3.19}}, {"eV_higher": 1.15, "net_spin_moment_mu_B": 1, "new_bonds_angstrom": {"In3–O134": 2.22, "As10–As11": 2.45, "As11–O106": 1.76}, "broken_bonds_angstrom": {"In3–As11": 4.76, "As11–In17": 4.55, "As11–In20": 3.22}}]}}, {"charge": "+1", "formation_energy_eV": {"HSE06": 1.03, "HISS": 1.37, "r²SCAN": 1.55}, "in_HSE06": {"net_spin_moment_mu_B": 0, "atoms": [{"atom": "O106", "bonds_angstrom": {"As10": 1.768, "Hf188": 2.092}, "bond_angles_degrees": [128.1], "iao_charge": -0.81, "iao_charge_in_the_clean_stack": -0.81}, {"atom": "O103", "bonds_angstrom": {"As10": 1.779, "Hf216": 1.978}, "bond_angles_degrees": [126.2], "iao_charge": -0.79, "iao_charge_in_the_clean_stack": -0.82}, {"atom": "As10", "bonds_angstrom": {"O106": 1.768, "O103": 1.779, "As11": 2.438}, "bond_angles_degrees": [83.7, 104.5, 104.8], "iao_charge": 0.96, "iao_charge_in_the_clean_stack": -0.25}, {"atom": "As11", "bonds_angstrom": {"As10": 2.438, "In20": 2.595, "In17": 2.653, "In3": 2.664}, "bond_angles_degrees": [97.1, 98.3, 104.6, 110.9, 115.6, 124.3], "iao_charge": -0.21, "iao_charge_in_the_clean_stack": -0.28}, {"atom": "In1", "bonds_angstrom": {"O193": 2.17, "O105": 2.214, "As14": 2.578, "As9": 2.697}, "bond_angles_degrees": [78.3, 106.5, 107.7, 109.8, 125.0, 128.4], "iao_charge": 0.69, "iao_charge_in_the_clean_stack": 0.76}, {"atom": "In5", "bonds_angstrom": {"O104": 2.013, "O109": 2.096, "O218": 2.261, "As13": 2.664}, "bond_angles_degrees": [78.3, 89.2, 91.7, 122.9, 132.7, 146.8], "iao_charge": 0.99, "iao_charge_in_the_clean_stack": 0.83}, {"atom": "In7", "bonds_angstrom": {"O102": 2.109, "O111": 2.127, "As15": 2.643, "As12": 2.721}, "bond_angles_degrees": [90.3, 97.7, 97.7, 108.7, 127.5, 128.6], "iao_charge": 0.8, "iao_charge_in_the_clean_stack": 0.88}, {"atom": "In18", "bonds_angstrom": {"As26": 2.714, "As25": 2.722, "As9": 2.884, "In21": 3.108}, "bond_angles_degrees": [92.6, 96.0, 100.4, 101.1, 101.2, 155.9], "iao_charge": 0.24, "iao_charge_in_the_clean_stack": 0.28}], "distances_across_the_defect_angstrom": {"O106–As10": 1.77, "O103–As10": 1.78, "As10–As11": 2.44, "O106–O103": 2.81, "O103–As11": 2.86, "O106–As11": 3.35}, "new_bonds_angstrom": {"In5–O218": 2.26, "As10–As11": 2.44, "As10–O103": 1.78, "As10–O106": 1.77, "In18–In21": 3.11}, "broken_bonds_angstrom": {"In1–O103": 3.15, "In5–As10": 5.15, "In7–O106": 2.91, "As10–In18": 3.74, "As10–In21": 3.78}, "largest_move_of_a_host_atom_angstrom": {"within 5 Å": 2.8, "beyond": 0.51}, "included_correction_for_periodic_images_eV": 0.03, "near_atoms_angstrom": {"As10": [-0.2, -0.14, 0.09], "O106": [0.72, -1.12, -1.07], "O103": [-1.71, 0.25, -0.76], "As11": [-1.59, -1.75, 1.28], "O173": [0.07, 0.91, -2.7], "O104": [1.08, 3.0, -0.81], "Hf188": [1.54, -0.52, -2.9], "Hf216": [-1.96, 0.37, -2.72], "In18": [0.4, 2.74, 2.4], "In21": [2.61, 0.56, 2.52], "O184": [2.99, 0.59, -2.25], "O105": [-2.06, 2.49, -2.24], "Hf222": [0.16, 3.01, -2.56], "O145": [-2.26, -1.75, -2.74], "In17": [-3.03, 0.01, 2.64], "In3": [-2.8, -2.85, -0.83], "In20": [0.05, -3.01, 2.84], "In7": [3.07, -2.79, -0.65], "O111": [2.57, -2.38, -2.67], "In1": [-3.2, 3.01, -0.42], "As25": [-1.48, 1.62, 4.02], "As15": [4.32, -1.24, 1.09], "As12": [1.63, -4.26, 1.14], "As9": [-1.53, 4.46, 1.13], "In5": [2.91, 3.79, -1.1], "As14": [-4.65, 1.48], "O218": [1.93, 4.17, -3.1], "O109": [4.61, 3.09, -2.1], "O193": [-4.47, 3.82, -1.98], "O102": [4.73, -3.92, -1.27], "As26": [1.45, 4.64, 4.03], "As13": [4.38, 4.79, 0.88]}}, "change of HSE06's formation energy in a cell of twice the area, eV": 0.06, "higher_forms_without_the_electronic_search": {"HSE06": [{"eV_higher": 0.12, "net_spin_moment_mu_B": 0, "new_bonds_angstrom": {"In5–In21": 3.06, "As10–As11": 2.44, "As10–O103": 1.77, "As10–O106": 1.76}, "broken_bonds_angstrom": {"In1–O103": 3.1, "In5–As10": 4.27, "In7–O106": 2.93, "As10–In18": 4.45, "As10–In21": 3.88}}], "r²SCAN": [{"eV_higher": 0.14, "net_spin_moment_mu_B": 0, "new_bonds_angstrom": {"In5–In21": 3.05, "As10–As11": 2.45, "As10–O103": 1.78, "As10–O106": 1.78}, "broken_bonds_angstrom": {"In1–O103": 3.07, "In5–As10": 4.21, "In7–O106": 2.88, "As10–In18": 4.42, "As10–In21": 3.84}}, {"eV_higher": 0.49, "net_spin_moment_mu_B": 0, "new_bonds_angstrom": {"In5–O218": 2.22, "In6–O103": 2.33, "As10–As11": 2.54, "As10–O106": 1.8}, "broken_bonds_angstrom": {"In5–As10": 4.66, "As10–In18": 4.34}}, {"eV_higher": 0.54, "net_spin_moment_mu_B": 0, "new_bonds_angstrom": {"In3–O134": 2.41, "In5–O218": 2.24, "As10–As11": 2.4, "As10–In20": 2.77, "As10–O106": 1.81, "As11–O103": 1.81, "In18–In21": 3.11}, "broken_bonds_angstrom": {"In1–O103": 2.72, "In5–As10": 5.43, "As10–In18": 3.91, "As10–In21": 3.22, "As11–In20": 3.47}}, {"eV_higher": 0.98, "net_spin_moment_mu_B": 0, "new_bonds_angstrom": {"In5–In21": 3.04, "In6–O103": 2.27, "As10–As11": 2.55, "As10–O106": 1.75, "As10–O173": 1.9}, "broken_bonds_angstrom": {"In5–As10": 3.79, "As10–In18": 4.71, "As10–In21": 3.7}}, {"eV_higher": 1.1, "net_spin_moment_mu_B": 0, "new_bonds_angstrom": {"In3–O134": 2.22, "In6–O103": 2.26, "As10–As11": 2.51, "As11–O106": 1.79}, "broken_bonds_angstrom": {"In3–As11": 4.68, "As11–In17": 4.55}}, {"eV_higher": 1.27, "net_spin_moment_mu_B": 0, "new_bonds_angstrom": {"In3–O134": 2.39, "In5–O218": 2.17, "As10–O104": 1.91, "As11–O103": 1.79}, "broken_bonds_angstrom": {"In1–O103": 3.4}}, {"eV_higher": 1.39, "net_spin_moment_mu_B": 0, "new_bonds_angstrom": {"In3–O134": 2.4, "In5–O184": 2.5, "As10–As29": 2.52, "As11–O103": 1.79, "In21–O106": 2.13}, "broken_bonds_angstrom": {"In1–O103": 3.43, "In21–As29": 3.77, "Hf188–O210": 3.46}}]}}, {"charge": "0", "formation_energy_eV": {"HSE06": 2.01, "HISS": 2.53, "r²SCAN": 2.25}, "in_HSE06": {"net_spin_moment_mu_B": 1, "atoms": [{"atom": "O106", "bonds_angstrom": {"As10": 1.767, "Hf188": 2.081}, "bond_angles_degrees": [128.1], "iao_charge": -0.81, "iao_charge_in_the_clean_stack": -0.81}, {"atom": "O103", "bonds_angstrom": {"As10": 1.772, "Hf216": 1.987}, "bond_angles_degrees": [127.3], "iao_charge": -0.8, "iao_charge_in_the_clean_stack": -0.82}, {"atom": "As10", "bonds_angstrom": {"O106": 1.767, "O103": 1.772, "As11": 2.439}, "bond_angles_degrees": [84.3, 103.8, 103.9], "iao_charge": 0.96, "iao_charge_in_the_clean_stack": -0.25}, {"atom": "As11", "bonds_angstrom": {"As10": 2.439, "In20": 2.606, "In17": 2.653, "In3": 2.664}, "bond_angles_degrees": [97.2, 97.5, 103.1, 111.4, 115.1, 125.7], "iao_charge": -0.21, "iao_charge_in_the_clean_stack": -0.28}, {"atom": "In18", "bonds_angstrom": {"As25": 2.681, "As26": 2.695, "As9": 2.74}, "bond_angles_degrees": [102.0, 105.4, 105.5], "iao_charge": 0.22, "iao_charge_in_the_clean_stack": 0.28}, {"atom": "In1", "bonds_angstrom": {"O105": 2.164, "O193": 2.164, "As14": 2.564, "As9": 2.713}, "bond_angles_degrees": [78.1, 107.3, 109.2, 110.0, 120.6, 129.5], "iao_charge": 0.71, "iao_charge_in_the_clean_stack": 0.76}, {"atom": "In5", "bonds_angstrom": {"O104": 2.03, "O109": 2.292, "As13": 2.74, "In21": 3.067}, "bond_angles_degrees": [85.0, 98.1, 107.0, 112.8, 119.9, 131.8], "iao_charge": 0.69, "iao_charge_in_the_clean_stack": 0.83}, {"atom": "In7", "bonds_angstrom": {"O102": 2.099, "O111": 2.123, "As15": 2.645, "As12": 2.713}, "bond_angles_degrees": [91.5, 94.8, 96.9, 108.4, 128.1, 129.4], "iao_charge": 0.81, "iao_charge_in_the_clean_stack": 0.88}], "distances_across_the_defect_angstrom": {"O106–As10": 1.77, "O103–As10": 1.77, "As10–As11": 2.44, "O106–O103": 2.79, "O103–As11": 2.87, "O106–As11": 3.34}, "new_bonds_angstrom": {"In5–In21": 3.07, "As10–As11": 2.44, "As10–O103": 1.77, "As10–O106": 1.77}, "broken_bonds_angstrom": {"In1–O103": 3.14, "In5–As10": 4.34, "In7–O106": 2.94, "As10–In18": 3.92, "As10–In21": 3.79}, "largest_move_of_a_host_atom_angstrom": {"within 5 Å": 2.76, "beyond": 0.28}, "hirshfeld_spins": {"In18": 0.28, "In5": 0.13, "As26": 0.07, "As25": 0.07}, "hyperfine_couplings_MHz": [{"atom": "In18", "isotope": "In-115", "isotropic": 2909.1, "principal_values": [2829.2, 2836.1, 3062.1]}, {"atom": "In5", "isotope": "In-115", "isotropic": 1809.6, "principal_values": [1777.2, 1779.1, 1872.6]}, {"atom": "In21", "isotope": "In-115", "isotropic": -556.1, "principal_values": [-583.7, -566.8, -517.8]}, {"atom": "As26", "isotope": "As-75", "isotropic": 140.4, "principal_values": [116.4, 119.6, 185.1]}], "localised_orbitals": [{"eV": 0.39, "spin": "up", "filling": 1.0, "share_on_the_near_atoms": 0.36, "largest_shares": {"In18": 0.22, "In5": 0.1, "As26": 0.07, "As25": 0.06}}], "included_correction_for_periodic_images_eV": 0.0, "near_atoms_angstrom": {"As10": [-0.16, -0.12, 0.1], "O106": [0.73, -1.11], "O103": [-1.66, 0.27, -0.75], "As11": [-1.54, -1.74, 1.29], "O173": [0.1, 0.93, -2.71], "Hf188": [1.53, -0.53, -2.9], "Hf216": [-1.94, 0.41, -2.71], "O104": [1.19, 3.06, -0.88], "In21": [2.97, 0.75, 2.06], "O184": [2.98, 0.57, -2.2], "In18": [0.14, 2.99, 2.46], "O145": [-2.21, -1.74, -2.71], "O105": [-2.17, 2.45, -2.22], "In17": [-3.02, 0.02, 2.63], "In3": [-2.73, -2.82, -0.83], "Hf222": [0.31, 3.06, -2.61], "In20": [0.17, -2.93, 2.85], "In5": [3.1, 2.73, -0.28], "In7": [3.09, -2.83, -0.66], "O111": [2.57, -2.39, -2.67], "In1": [-3.24, 2.97, -0.42], "As25": [-1.5, 1.62, 4.07], "As12": [1.69, -4.28, 1.16], "As15": [4.44, -1.36, 1.08], "As9": [-1.62, 4.56], "As14": [-4.66, 1.49, 1.12], "O109": [4.62, 2.99, -1.97], "O193": [-4.52, 3.82, -1.95], "O102": [4.75, -3.95, -1.27], "As26": [1.48, 4.69, 4.07], "As13": [4.5, 4.72, 0.97]}}, "change of HSE06's formation energy in a cell of twice the area, eV": 0.06, "higher_forms_without_the_electronic_search": {"r²SCAN": [{"eV_higher": 0.45, "net_spin_moment_mu_B": 1, "new_bonds_angstrom": {"In5–O218": 2.23, "As10–As11": 2.53, "As10–O106": 1.82}, "broken_bonds_angstrom": {"In5–As10": 4.72, "As10–In18": 3.68}}, {"eV_higher": 0.63, "net_spin_moment_mu_B": 1, "new_bonds_angstrom": {"In5–In21": 3.06, "In6–O103": 2.28, "As10–As11": 2.48, "As10–O106": 1.77}, "broken_bonds_angstrom": {"In5–As10": 3.85, "As10–In18": 4.48, "As10–In21": 3.19}}, {"eV_higher": 0.91, "net_spin_moment_mu_B": 1, "new_bonds_angstrom": {"In3–O134": 2.37, "As11–O103": 1.79}, "broken_bonds_angstrom": {"In1–O103": 3.43}}]}}, {"charge": "−1", "formation_energy_eV": {"HSE06": 2.7, "HISS": 3.43, "r²SCAN": 2.65}, "in_HSE06": {"net_spin_moment_mu_B": 0, "atoms": [{"atom": "O106", "bonds_angstrom": {"As10": 1.769, "Hf188": 2.076}, "bond_angles_degrees": [127.3], "iao_charge": -0.81, "iao_charge_in_the_clean_stack": -0.81}, {"atom": "O103", "bonds_angstrom": {"As10": 1.773, "Hf216": 1.978}, "bond_angles_degrees": [127.2], "iao_charge": -0.79, "iao_charge_in_the_clean_stack": -0.82}, {"atom": "As10", "bonds_angstrom": {"O106": 1.769, "O103": 1.773, "As11": 2.442}, "bond_angles_degrees": [84.0, 103.5, 104.4], "iao_charge": 0.96, "iao_charge_in_the_clean_stack": -0.25}, {"atom": "As11", "bonds_angstrom": {"As10": 2.442, "In20": 2.61, "In17": 2.663, "In3": 2.665}, "bond_angles_degrees": [97.5, 98.3, 103.6, 112.2, 114.5, 124.6], "iao_charge": -0.21, "iao_charge_in_the_clean_stack": -0.28}, {"atom": "In1", "bonds_angstrom": {"O193": 2.184, "O105": 2.184, "As14": 2.574, "As9": 2.705}, "bond_angles_degrees": [77.2, 107.8, 108.3, 109.6, 124.5, 127.9], "iao_charge": 0.69, "iao_charge_in_the_clean_stack": 0.76}, {"atom": "In5", "bonds_angstrom": {"O104": 2.061, "O109": 2.321, "As13": 2.801, "In21": 2.937}, "bond_angles_degrees": [83.7, 97.4, 104.8, 111.1, 114.3, 140.0], "iao_charge": 0.59, "iao_charge_in_the_clean_stack": 0.83}, {"atom": "In7", "bonds_angstrom": {"O102": 2.104, "O111": 2.144, "As15": 2.645, "As12": 2.724}, "bond_angles_degrees": [90.3, 97.0, 97.2, 108.6, 127.4, 129.7], "iao_charge": 0.79, "iao_charge_in_the_clean_stack": 0.88}, {"atom": "In18", "bonds_angstrom": {"As25": 2.703, "As26": 2.732, "As9": 2.891, "In21": 3.082}, "bond_angles_degrees": [94.2, 96.4, 100.4, 103.6, 112.5, 143.7], "iao_charge": 0.17, "iao_charge_in_the_clean_stack": 0.28}], "distances_across_the_defect_angstrom": {"O106–As10": 1.77, "O103–As10": 1.77, "As10–As11": 2.44, "O106–O103": 2.78, "O103–As11": 2.86, "O106–As11": 3.35}, "new_bonds_angstrom": {"In5–In21": 2.94, "As10–As11": 2.44, "As10–O103": 1.77, "As10–O106": 1.77, "In18–In21": 3.08}, "broken_bonds_angstrom": {"In1–O103": 3.18, "In5–As10": 4.29, "In7–O106": 2.93, "As10–In18": 3.81, "As10–In21": 3.71}, "largest_move_of_a_host_atom_angstrom": {"within 5 Å": 2.76, "beyond": 0.26}, "localised_orbitals": [{"eV": 0.45, "spin": "both", "filling": 1.0, "share_on_the_near_atoms": 0.46, "largest_shares": {"In5": 0.15, "In18": 0.15, "In21": 0.09, "As13": 0.05}}], "included_correction_for_periodic_images_eV": 0.02, "near_atoms_angstrom": {"As10": [-0.14, -0.14, 0.07], "O106": [0.73, -1.14, -1.09], "O103": [-1.65, 0.26, -0.76], "As11": [-1.53, -1.72, 1.31], "O173": [0.11, 0.93, -2.72], "Hf188": [1.53, -0.55, -2.91], "Hf216": [-1.93, 0.42, -2.71], "O104": [1.21, 3.07, -0.9], "In21": [2.79, 0.93, 2.08], "In18": [0.35, 2.76, 2.5], "O184": [2.99, 0.57, -2.24], "O145": [-2.26, -1.74, -2.72], "O105": [-2.16, 2.45, -2.22], "In17": [-3.02, 0.04, 2.64], "In3": [-2.74, -2.83, -0.79], "Hf222": [0.32, 3.06, -2.6], "In5": [3.13, 2.62, -0.3], "In20": [0.17, -2.94, 2.87], "In7": [3.1, -2.81, -0.64], "In1": [-3.21, 3.0, -0.39], "O111": [2.59, -2.39, -2.68], "As25": [-1.52, 1.64, 4.1], "As15": [4.38, -1.31, 1.13], "As12": [1.68, -4.29, 1.16], "As9": [-1.54, 4.47, 1.14], "As14": [-4.66, 1.5, 1.11], "O109": [4.65, 3.0, -2.01], "O193": [-4.5, 3.82, -1.96], "O102": [4.76, -3.94, -1.27], "As26": [1.45, 4.7, 4.07], "As13": [4.47, 4.74, 0.95]}}, "change of HSE06's formation energy in a cell of twice the area, eV": 0.03, "higher_forms_without_the_electronic_search": {"r²SCAN": [{"eV_higher": 0.03, "net_spin_moment_mu_B": 0, "new_bonds_angstrom": {"In3–O134": 2.44, "As10–In20": 2.7, "As11–O103": 1.8, "In20–O106": 2.1}, "broken_bonds_angstrom": {"In1–O103": 3.08, "As12–In20": 3.07, "In20–As27": 4.77, "In20–As28": 3.15}}, {"eV_higher": 0.07, "net_spin_moment_mu_B": 0, "new_bonds_angstrom": {"In5–In21": 2.95, "As10–As11": 2.45, "As10–O103": 1.78, "As10–O106": 1.78, "In18–In21": 3.08}, "broken_bonds_angstrom": {"In1–O103": 3.15, "In5–As10": 4.24, "In7–O106": 2.87, "As10–In18": 3.81, "As10–In21": 3.67}}, {"eV_higher": 0.44, "net_spin_moment_mu_B": 0, "new_bonds_angstrom": {"In4–O104": 2.21, "As11–O103": 1.8, "O106–Hf216": 2.02, "O145–Hf221": 2.29}, "broken_bonds_angstrom": {"In1–O103": 2.98, "In4–O107": 2.91, "In7–O106": 3.87}}, {"eV_higher": 0.49, "net_spin_moment_mu_B": 0, "new_bonds_angstrom": {"In3–O134": 2.4, "As11–O103": 1.79}, "broken_bonds_angstrom": {"In1–O103": 3.45}}, {"eV_higher": 0.67, "net_spin_moment_mu_B": 0, "new_bonds_angstrom": {"In5–In21": 3.09, "In6–O103": 2.31, "As10–As11": 2.5, "As10–O106": 1.81}, "broken_bonds_angstrom": {"In5–As10": 3.67, "As10–In18": 4.39}}, {"eV_higher": 0.71, "net_spin_moment_mu_B": 0, "new_bonds_angstrom": {"In5–O218": 2.23, "As10–As11": 2.57}, "broken_bonds_angstrom": {"In5–As10": 4.46}}, {"eV_higher": 1.57, "net_spin_moment_mu_B": 0, "new_bonds_angstrom": {"In3–O106": 2.09, "In4–O104": 2.27, "As11–As16": 2.57}, "broken_bonds_angstrom": {"In3–As16": 4.25, "In3–O101": 3.66, "In4–O107": 2.67}}, {"eV_higher": 1.94, "net_spin_moment_mu_B": 0, "new_bonds_angstrom": {"As11–As16": 2.59}, "broken_bonds_angstrom": {"In3–As16": 3.49}}]}}, {"charge": "−2", "formation_energy_eV": {"HSE06": 4.48, "HISS": 5.13, "r²SCAN": 4.11}, "in_HSE06": {"net_spin_moment_mu_B": 1, "atoms": [{"atom": "O106", "bonds_angstrom": {"Hf188": 1.96, "Hf216": 2.026}, "bond_angles_degrees": [105.1], "iao_charge": -0.77, "iao_charge_in_the_clean_stack": -0.81}, {"atom": "O103", "bonds_angstrom": {"Hf216": 1.939, "In1": 2.115}, "bond_angles_degrees": [107.5], "iao_charge": -0.82, "iao_charge_in_the_clean_stack": -0.82}, {"atom": "As10", "bonds_angstrom": {"In21": 2.572, "In18": 2.636, "In5": 2.65}, "bond_angles_degrees": [98.6, 101.4, 105.4], "iao_charge": -0.26, "iao_charge_in_the_clean_stack": -0.25}, {"atom": "As11", "bonds_angstrom": {"In17": 2.616, "In3": 2.627, "In20": 2.632}, "bond_angles_degrees": [111.9, 115.1, 117.1], "iao_charge": -0.04, "iao_charge_in_the_clean_stack": -0.28}, {"atom": "In4", "bonds_angstrom": {"H108": 1.741, "O104": 2.18, "As9": 2.6, "As12": 2.683}, "bond_angles_degrees": [86.2, 88.2, 93.1, 124.5, 124.6, 139.3], "iao_charge": 0.55, "iao_charge_in_the_clean_stack": 0.5}, {"atom": "O107", "bonds_angstrom": {"Hf185": 1.916, "In3": 2.041}, "bond_angles_degrees": [137.0], "iao_charge": -0.78, "iao_charge_in_the_clean_stack": -0.77}, {"atom": "In7", "bonds_angstrom": {"O102": 2.075, "O111": 2.12, "As15": 2.674, "As12": 2.723}, "bond_angles_degrees": [91.5, 96.7, 99.6, 111.1, 123.3, 128.8], "iao_charge": 0.81, "iao_charge_in_the_clean_stack": 0.88}], "distances_across_the_defect_angstrom": {"O103–As11": 2.83, "O106–O103": 3.03, "O106–As11": 3.38, "O106–As10": 3.99, "As10–As11": 4.13, "O103–As10": 4.25}, "new_bonds_angstrom": {"In4–O104": 2.18, "O106–Hf216": 2.03, "O145–Hf221": 2.25}, "broken_bonds_angstrom": {"In4–O107": 3.04, "In7–O106": 3.99}, "largest_move_of_a_host_atom_angstrom": {"within 5 Å": 1.62, "beyond": 0.86}, "hirshfeld_spins": {"As11": 0.66}, "hyperfine_couplings_MHz": [{"atom": "As11", "isotope": "As-75", "isotropic": 311.5, "principal_values": [89.3, 94.0, 751.2]}, {"atom": "In17", "isotope": "In-115", "isotropic": -129.1, "principal_values": [-132.8, -128.9, -125.6]}, {"atom": "As27", "isotope": "As-75", "isotropic": 70.8, "principal_values": [55.7, 57.5, 99.3]}, {"atom": "As10", "isotope": "As-75", "isotropic": 63.0, "principal_values": [58.7, 65.1, 65.1]}], "localised_orbitals": [{"eV": -1.55, "spin": "up", "filling": 1.0, "share_on_the_near_atoms": 0.56, "largest_shares": {"O106": 0.35, "O173": 0.1}}, {"eV": -0.5, "spin": "up", "filling": 1.0, "share_on_the_near_atoms": 0.34, "largest_shares": {"As11": 0.15, "As10": 0.06, "As16": 0.05, "As14": 0.04}}, {"eV": -0.46, "spin": "up", "filling": 1.0, "share_on_the_near_atoms": 0.36, "largest_shares": {"As10": 0.13, "As11": 0.13, "As16": 0.06, "As13": 0.04}}, {"eV": -0.34, "spin": "down", "filling": 1.0, "share_on_the_near_atoms": 0.35, "largest_shares": {"As10": 0.24, "As26": 0.05, "As29": 0.05}}, {"eV": 1.11, "spin": "down", "filling": 0.0, "share_on_the_near_atoms": 0.5, "largest_shares": {"As11": 0.35}}], "included_correction_for_periodic_images_eV": 0.16, "near_atoms_angstrom": {"As10": [1.51, 1.29, 0.86], "O106": [-0.2, -1.88], "As11": [-1.55, -1.47, 1.19], "O103": [-2.42, 0.56, -0.59], "O173": [0.28, 1.23, -2.55], "Hf216": [-1.65, 0.28, -2.35], "Hf188": [1.35, -0.52, -2.96], "O184": [2.96, 0.37, -2.17], "In18": [0.12, 2.91, 2.41], "In3": [-2.68, -2.78, -0.79], "In20": [0.08, -3.0, 2.57], "O105": [-1.95, 2.55, -2.32], "In21": [3.03, 0.13, 2.57], "In17": [-3.09, 0.1, 2.61], "In1": [-3.14, 2.55, -0.52], "O104": [1.17, 3.88, -0.92], "O145": [-2.55, -1.82, -2.77], "Hf222": [0.29, 3.22, -2.67], "O111": [2.39, -2.43, -2.59], "In7": [3.07, -3.0, -0.67], "In5": [3.04, 3.1, -0.33], "O107": [-1.36, -4.25, -1.3], "As9": [-1.68, 4.36, 1.03], "As15": [4.47, -1.56, 1.1], "As12": [1.61, -4.53, 1.05], "In4": [0.25, 5.68, -0.11], "H108": [0.6, -5.74, -1.62], "Hf185": [-1.01, -5.34, -2.83], "O102": [4.77, -4.0, -1.29]}}, "change of HSE06's formation energy in a cell of twice the area, eV": -0.14, "higher_forms_without_the_electronic_search": {"HSE06": [{"eV_higher": 0.19, "net_spin_moment_mu_B": 1, "new_bonds_angstrom": {"In6–O103": 2.29}}], "r²SCAN": [{"eV_higher": 0.19, "net_spin_moment_mu_B": 1, "new_bonds_angstrom": {"In6–O103": 2.29}}, {"eV_higher": 0.25, "net_spin_moment_mu_B": 1}, {"eV_higher": 0.45, "net_spin_moment_mu_B": 1, "new_bonds_angstrom": {"In3–O106": 2.1, "In4–O104": 2.27}, "broken_bonds_angstrom": {"In3–As16": 4.24, "In3–O101": 3.65, "In4–O107": 2.77}}]}}, {"charge": "−3", "formation_energy_eV": {"HSE06": 5.04, "HISS": 5.96, "r²SCAN": 4.45}, "in_HSE06": {"net_spin_moment_mu_B": 0, "atoms": [{"atom": "O106", "bonds_angstrom": {"Hf188": 1.957, "Hf216": 2.038}, "bond_angles_degrees": [105.7], "iao_charge": -0.76, "iao_charge_in_the_clean_stack": -0.81}, {"atom": "O103", "bonds_angstrom": {"Hf216": 1.927, "In1": 2.097}, "bond_angles_degrees": [109.2], "iao_charge": -0.82, "iao_charge_in_the_clean_stack": -0.82}, {"atom": "As10", "bonds_angstrom": {"In21": 2.585, "In18": 2.645, "In5": 2.662}, "bond_angles_degrees": [98.7, 101.5, 105.1], "iao_charge": -0.23, "iao_charge_in_the_clean_stack": -0.25}, {"atom": "As11", "bonds_angstrom": {"In20": 2.585, "In17": 2.592, "In3": 2.607}, "bond_angles_degrees": [102.4, 104.3, 104.8], "iao_charge": -0.19, "iao_charge_in_the_clean_stack": -0.28}, {"atom": "In4", "bonds_angstrom": {"H108": 1.745, "O104": 2.178, "As9": 2.609, "As12": 2.67}, "bond_angles_degrees": [87.0, 88.6, 93.4, 124.9, 125.4, 136.5], "iao_charge": 0.54, "iao_charge_in_the_clean_stack": 0.5}, {"atom": "O107", "bonds_angstrom": {"Hf185": 1.902, "In3": 2.058}, "bond_angles_degrees": [144.3], "iao_charge": -0.77, "iao_charge_in_the_clean_stack": -0.77}, {"atom": "In7", "bonds_angstrom": {"O102": 2.079, "O111": 2.143, "As15": 2.68, "As12": 2.732}, "bond_angles_degrees": [90.8, 96.2, 99.9, 112.4, 124.0, 127.8], "iao_charge": 0.79, "iao_charge_in_the_clean_stack": 0.88}, {"atom": "O135", "bonds_angstrom": {"Hf227": 2.041, "Hf114": 2.12, "Hf201": 2.147}, "bond_angles_degrees": [102.3, 119.7, 138.0], "iao_charge": -0.79, "iao_charge_in_the_clean_stack": -0.8}], "distances_across_the_defect_angstrom": {"O103–As11": 2.87, "O106–O103": 3.06, "O106–As11": 3.14, "As10–As11": 3.56, "O106–As10": 4.0, "O103–As10": 4.41}, "new_bonds_angstrom": {"In4–O104": 2.18, "O106–Hf216": 2.04, "O145–Hf221": 2.2}, "broken_bonds_angstrom": {"In4–O107": 3.15, "In7–O106": 4.06, "O135–Hf221": 2.99}, "largest_move_of_a_host_atom_angstrom": {"within 5 Å": 1.69, "beyond": 0.87}, "localised_orbitals": [{"eV": -1.46, "spin": "both", "filling": 1.0, "share_on_the_near_atoms": 0.54, "largest_shares": {"O106": 0.33, "O173": 0.11}}, {"eV": -0.31, "spin": "both", "filling": 1.0, "share_on_the_near_atoms": 0.35, "largest_shares": {"As10": 0.16, "As16": 0.08, "As11": 0.07, "As13": 0.06}}, {"eV": 0.15, "spin": "both", "filling": 1.0, "share_on_the_near_atoms": 0.57, "largest_shares": {"As11": 0.29, "As10": 0.11, "In20": 0.06, "In5": 0.04}}], "included_correction_for_periodic_images_eV": 0.4, "near_atoms_angstrom": {"As11": [-1.13, -1.15, 1.08], "As10": [1.48, 1.27, 0.86], "O106": [-0.24, -1.01, -1.94], "O103": [-2.57, 0.56, -0.73], "O173": [0.29, 1.26, -2.57], "Hf216": [-1.68, 0.34, -2.43], "Hf188": [1.35, -0.5, -2.96], "In3": [-2.47, -2.54, -0.68], "O184": [2.97, 0.39, -2.16], "In18": [0.08, 2.88, 2.43], "In17": [-2.95, -0.07, 2.57], "In20": [-0.08, -2.99, 2.55], "In21": [3.0, 0.07, 2.58], "O105": [-1.94, 2.58, -2.34], "In1": [-3.2, 2.55, -0.54], "O104": [1.18, 3.89, -0.92], "O145": [-2.55, -1.77, -2.79], "Hf222": [0.29, 3.26, -2.66], "O111": [2.37, -2.42, -2.58], "In7": [3.05, -3.01, -0.64], "In5": [3.04, 3.09, -0.29], "O107": [-1.38, -4.16, -1.32], "As9": [-1.69, 4.34, 1.02], "As15": [4.49, -1.58, 1.11], "As12": [1.59, -4.53, 1.09], "In4": [0.27, 5.68, -0.07], "H108": [0.55, -5.73, -1.59], "Hf185": [-1.02, -5.3, -2.8], "O102": [4.77, -3.99, -1.29], "Hf201": [-4.63, 1.3, -4.86], "Hf227": [4.83, -1.36, -5.64], "O135": [-5.57, -0.43, -5.71], "Hf114": [-4.02, -1.25, -6.9]}}, "change of HSE06's formation energy in a cell of twice the area, eV": 0.03, "higher_forms_without_the_electronic_search": {"HSE06": [{"eV_higher": 0.17, "net_spin_moment_mu_B": 0, "new_bonds_angstrom": {"In6–O103": 2.32}}], "r²SCAN": [{"eV_higher": 0.13, "net_spin_moment_mu_B": 0, "new_bonds_angstrom": {"In6–O103": 2.31}}, {"eV_higher": 0.17, "net_spin_moment_mu_B": 0, "broken_bonds_angstrom": {"O135–Hf221": 2.86}}, {"eV_higher": 0.57, "net_spin_moment_mu_B": 0, "new_bonds_angstrom": {"In3–O106": 2.11, "In4–O104": 2.28}, "broken_bonds_angstrom": {"In3–As16": 4.26, "In3–O101": 3.66, "In4–O107": 2.83}}]}}], "to_add_to_HSE06's_formation_energies_eV": {"with In from InAs that is in equilibrium with the element As": -0.72}, "charges_tried_and_not_held": {"r²SCAN": {"+4": "a hole lay in the stack's own filled states, wholly or in part"}}, "agreement_of_the_functionals": {"formation_energies_of_one_sign": "7 of 7"}, "run_times": ["r²SCAN relaxation in our DFT code (227 atoms): 196 s on 16 vCPUs (AMD EPYC).", "search of the defect's forms with the learned potential PET-MAD, 2 runs (226 atoms): 232 to 370 s each on 16 vCPUs (AMD EPYC, Intel Xeon).", "r²SCAN single point with a search for lower states in our DFT code (227 atoms): 218 s on 32 vCPUs (AMD EPYC).", "r²SCAN rough single points on the proposed forms in our DFT code, 9 runs (226 atoms): 54 to 403 s each on 16 vCPUs (AMD EPYC, AMD EPYC 9755, Intel Xeon, Intel Xeon 6975P-C).", "r²SCAN relaxation in our DFT code, 62 runs (226 to 227 atoms): 15 to 48 s each on one H100.", "relaxations with a learned potential, and not DFT, 14 runs (226 atoms): 6 to 23 s each on one shared H100.", "r²SCAN single point with a search for lower states in our DFT code, 11 runs (226 atoms): 21 to 29 s each on one H100.", "HSE06 relaxation in our DFT code (227 atoms): 31 s on one H200.", "HSE06 single point with a search for lower states in our DFT code (227 atoms): 84 s on one H200.", "HSE06 relaxation in our DFT code, 21 runs (226 to 453 atoms): 28 to 226 s each on one H100.", "HSE06 single point with a search for lower states in our DFT code, 12 runs (226 atoms): 70 to 101 s each on one H100.", "HISS single point with a search for lower states in our DFT code, 7 runs (226 atoms): 91 to 132 s each on one H100.", "HISS single point with a search for lower states in our DFT code (227 atoms): 124 s on one H200.", "TASK single point with a search for lower states in our DFT code, 7 runs (226 atoms): 21 to 45 s each on one H100.", "TASK single point with a search for lower states in our DFT code (227 atoms): 225 s on 32 vCPUs (AMD EPYC).", "HSE06 relaxation in our DFT code (454 atoms): 1,822 s on 60 vCPUs (AMD EPYC)."]}